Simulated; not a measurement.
{"formula": "Hf3Rh", "space_group": "P4/mmm", "property": "orbital make-up of the electronic states", "method": {"name": "r²SCAN, with Löwdin's projections of the states", "program": "our DFT code", "known_error": "In our tests on 61 crystals, our DFT code and VASP agreed within 0.05 eV on a centre and 1 point on a share nine times in ten, but another choice of orbitals often changes a share by 10 to 60% of itself, and typically moves a centre by 0.1 eV, or by 0.3 for an early metal's d and 0.7 for a metal's p."}, "notes": ["Our DFT code projects the states on free atoms' orbitals, made orthogonal by Löwdin's method, and our own script averages over energy, so counts and shares are approximate.", "A shell's centre is the mean energy of the middle 80% of its filled states, over all its element's atoms, and its marks are the means around their 10% and 90% points. Its count includes its share of the bonds, so a formally empty shell has one too.", "Energies are from the Fermi level, and states are counted down to −12 eV, or −17 for Hf 5d. A shell may have gaps between its marks, so its centre is a mean and needn't be a level. Weight in a distant band can pull a mark far out, and the centre too.", "Densities of states are of both spins, and are converged to about 5%, except beside narrow peaks and in dips. Those at the Fermi level are averaged over about 0.1 eV, so beside a steep edge they take in its tail.", "The rest of the states lies in shells that aren't named, such as most elements' outer s, or in no orbital, as between the atoms. Most metals' empty p shells aren't projected on, so their neighbours' counts and shares take in part of that weight.", "These states are calculated without spin–orbit coupling, which would split Hf 5d."], "values": {"filled_shells": {"Hf 5d": {"electrons_per_atom": 3.0, "centre_eV": -1.82, "lower_mark_eV": -4.1, "upper_mark_eV": -0.3}, "Rh 4d": {"electrons_per_atom": 8.3, "centre_eV": -3.17, "lower_mark_eV": -4.4, "upper_mark_eV": -1.4}}, "states_at_the_fermi_level_per_eV_per_atom": 0.94, "mean_states_per_eV_per_atom_in_ranges_from_the_fermi_level": {"−1.5 to 0 eV": 1.03, "−0.3 to 0 eV": 1.13, "0 to 0.3 eV": 0.83, "0 to 1.5 eV": 0.75}, "shares_at_the_fermi_level_percent": {"Hf 5d": 72, "Rh 4d": 15, "the rest": 13}, "states_at_the_fermi_level_per_eV_per_atom_of_its_element": {"Hf 5d": 0.9, "Rh 4d": 0.55}}, "structure": {"cell": {"a": 3.265, "c": 7.331}, "sites": [["Hf", "1a", 0, 0, 0], ["Hf", "2h", 0.5, 0.5, 0.2802], ["Rh", "1b", 0, 0, 0.5]], "relaxed_in": "r²SCAN", "starting_structure": "a calculated one from the Alexandria database"}, "ground_state": {"method": "r²SCAN", "program": "our DFT code", "energy_above_hull_meV_per_atom": 30, "magnetic_order": "none"}, "notes_on_the_results": {"notes": ["Within 1.5 eV of the Fermi level the density of states, per eV and atom and averaged over about 0.1 eV, is highest (1.26) at the upper end of that range. Within 1.5 eV of the Fermi level it is lowest (0.62) at +1.05 eV."]}, "run_times": {"this_property": ["Our DFT code, r²SCAN single point with density of states (4 atoms, 605 k-points, 3,600-point k-mesh for the density of states): 26 s on 4 vCPUs (AMD EPYC)."]}}